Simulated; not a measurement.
{"formula": "NbRh2Cu", "space_group": "P4/mmm", "property": "plasma frequency and Fermi velocity", "method": {"name": "r²SCAN", "program": "The DFT code and BoltzTraP2 26.3.1", "known_error": "In our tests on 28 metals, its plasma frequencies missed the measured ones by 13% in the median and were mostly too high, most of all in the magnets Fe and FeSn, at 1.7 and 2.6 times the measured."}, "notes": ["BoltzTraP2 interpolated the bands from 336 irreducible k-points. The sums over the Fermi surface are at 300 K, without spin–orbit coupling. The plasma frequency is Drude's, unscreened. All electrons are taken to have one mean free path λ, which isn't calculated. Correlations that make electrons heavier are left out."], "structure": {"cell": {"a": 3.975, "c": 3.552}, "sites": [["Nb", "1a", 0, 0, 0], ["Rh", "2e", 0, 0.5, 0.5], ["Cu", "1c", 0.5, 0.5, 0]], "relaxed_in": "r²SCAN", "starting_structure": "a calculated one from the Alexandria database"}, "values": {"plasma_frequency_eV": 3.8, "rms_fermi_velocity_1e5_m_per_s": 5.99, "resistivity_times_mean_free_path_1e-16_ohm_m2": 22.3, "lowest_plasma_frequency_eV": 3.55, "highest_plasma_frequency_eV": 3.92, "resistivity_times_mean_free_path_along_best_axis_1e-16_ohm_m2": 21.3, "resistivity_times_mean_free_path_along_worst_axis_1e-16_ohm_m2": 24.6}, "ground_state": {"method": "r²SCAN", "program": "dft", "energy_above_hull_meV_per_atom": 0, "magnetic_order": "none"}, "notes_on_the_results": {"notes": ["The plasma frequency is 3.92 eV in the ab plane and 3.55 along c, with a root mean square of 3.80. On their own k-mesh, these sums have 0.22 states per eV and atom at the Fermi level.", "The resistivity times λ is 21.3 × 10⁻¹⁶ Ω m² in the ab plane and 24.6 along c, with a harmonic mean of 22.3."]}, "run_times": {"this_property": ["r²SCAN single point with band energies, 3 runs (4 atoms, 768 k-points): from 10 s (bands at 135 k-points) to 12 s (bands at 320 k-points) on 4 vCPUs (AMD EPYC), summing to 33 s.", "BoltzTraP2, band interpolation and Boltzmann transport, 2 runs (4 atoms, 5 bands): 13 s (135 irreducible k-points) and 14 s (336 irreducible k-points) on 4 vCPUs (AMD EPYC).", "Together these used 4.0 vCPU-minutes."]}}